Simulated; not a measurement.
{"formula": "Ti5Ga3O", "space_group": "P6_3/mcm", "property": "phonon-limited electrical resistivity", "method": {"name": "An attempt at harmonic phonons and their coupling to each spin's electrons by linear response in PBEsol, without spin–orbit coupling", "program": "dft", "known_error": "It leaves out magnons and disorder of the spins, and in our tests it gave 0.24 to 0.79 times the measured resistivities of seven magnets that are ordered at 300 K, and Fe's current a polarisation of 21%, against 77% measured in a film (arXiv:2412.20531)."}, "notes": ["It's in PBEsol since we don't run r²SCAN's linear response on magnets."], "caution": "The crystal's structure or ground state is in some doubt; see the notes after the results.", "structure": {"cell": {"a": 7.536, "c": 5.278}, "sites": [["Ti", "4d", "1/3", "2/3", 0], ["Ti", "6g", 0.2307, 0, 0.25], ["Ga", "6g", 0.5961, 0, 0.25], ["O", "2b", 0, 0, 0]], "relaxed_in": "r²SCAN", "starting_structure": "a calculated one from the Open Quantum Materials Database"}, "values": {"resistivity_300K_microohm_cm": null}, "ground_state": {"method": "r²SCAN", "program": "dft", "energy_above_hull_meV_per_atom": 0, "magnetic_order": "antiferromagnetic", "kind_of_order_is_decided_in_this_method": false}, "notes_on_the_results": {"notes": ["No value is given. PBEsol loses its moments, so the response would be of another state than the ground state's. Either state may be the real one.", "The remaining notes are on the crystal's structure and ground state.", "The magnetic order is undecided, since the lowest states are too close to rank with confidence. DFT often gives a metal weak moments that the real one lacks, so this one's may not be real."]}, "run_times": {"this_property": ["PBEsol single point (36 atoms, 24 k-points, spin-polarised): 62 s on 4 vCPUs (AMD EPYC).", "PBEsol relaxation (36 atoms, 105 k-points, 5 steps): 33 s on 16 vCPUs (Intel Xeon).", "PBEsol single point, 2 runs (36 atoms, 180 k-points): 29 s and 65 s (spin-polarised) on 16 vCPUs (Intel Xeon).", "Together these used 38 vCPU-minutes."]}}